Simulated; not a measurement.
{"formula": "Y3Sc2Mg3", "space_group": "Immm", "property": "Bader charges", "method": {"name": "r²SCAN, with Bader's analysis of the density", "program": "our DFT code", "known_error": "In our tests on over 100 crystals, our DFT code's and VASP's mean charges of an element differed by 0.01 e in the median, and by about 0.3 e at most, in perchlorates, where our DFT code's match a calculation with all the electrons."}, "notes": ["Sites are numbered by element in the order of the structure's list, and are given only where an element's atoms differ by 0.05 e or more.", "A Bader charge is not an oxidation state: in a salt it's usually smaller, and in an alloy it also counts how the atoms share the space.", "Our own script averages the atoms' charges, and gives any maximum of the density on a bond between two like atoms of a non-metal or metalloid to those atoms.", "Electrons between the atoms, as in an electride, count as an atom's unless the density has a maximum there."], "caution": "The crystal's structure or ground state is in some doubt; see the notes after the results.", "values": {"mean_charges_e": {"Y": 0.76, "Sc": 0.39, "Mg": -1.02}, "charges_of_unlike_sites_e": {"Y1": 0.94, "Y2": 0.67, "Mg1": -0.93, "Mg2": -1.07}, "mean_basin_volumes_Å3": {"Y": 25.5, "Sc": 23.5, "Mg": 31.0}}, "structure": {"cell": {"a": 3.698, "b": 5.369, "c": 21.814}, "sites": [["Y", "2a", 0, 0, 0], ["Y", "4j", 0.5, 0, 0.3715], ["Sc", "4i", 0, 0, 0.2371], ["Mg", "2c", 0.5, 0.5, 0], ["Mg", "4j", 0.5, 0, 0.1233]], "relaxed_in": "r²SCAN", "starting_structure": "a calculated one from the Alexandria database"}, "ground_state": {"method": "r²SCAN", "program": "our DFT code", "energy_above_hull_meV_per_atom": 36, "magnetic_order": "ferrimagnetic", "kind_of_order_is_decided_in_this_method": false}, "notes_on_the_results": {"notes": ["The remaining notes are on the crystal's structure and ground state.", "The magnetic order is undecided, since the lowest states are too close to rank with confidence. DFT often gives a metal weak moments that the real one lacks, so this one's may not be real."]}, "run_times": {"this_property": ["Our DFT code, r²SCAN single point with Bader charges (16 atoms, 240 k-points, spin-polarised): 2.1 min on 16 vCPUs (AMD EPYC)."]}}